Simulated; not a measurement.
{"formula": "TbNi2Sb2", "space_group": "P4/nmm", "property": "electric field gradients and quadrupole couplings", "method": {"name": "r²SCAN", "program": "our DFT code", "known_error": "In our tests on 74 crystals, 83 quadrupole couplings of various elements lay typically 10% from the measured ones, and within 25% four times in five, though small ones can be far off."}, "notes": ["The gradients are for atoms at rest. Vzz is the tensor's principal value of largest size. A coupling is the size of eQVzz/h, for the isotope's tabulated quadrupole moment Q (Stone, IAEA, INDC(NDS)-0833, 2021). A site's number counts its element's sites in the structure's order.", "Spin–orbit coupling is left out, which can move the gradients at and beside Sb. In our tests it moved some heavy elements' by next to nothing, and Bi's in Bi₂Se₃ by over half.", "In our tests on five metals of lanthanides with 4f in the core, each relaxed in both codes, our DFT code's and VASP's gradients at atoms other than the lanthanide and Pt differed by up to a quarter, and small ones and their asymmetries by more.", "Any hyperfine field from the 4f moments of Tb is left out.", "The remaining notes are on the crystal's structure and ground state.", "Tb is calculated as trivalent, with its 4f electrons held in the core, so their moment and levels are left out. Its PAW file is pslibrary's, regenerated with an added f projector that was set by agreement with VASP.", "The ground state's values with spin–orbit coupling are our DFT code's without it, plus the changes that VASP finds in r²SCAN, since our DFT code can't add it with our PAW files that hold 4f electrons in the core."], "caution": "Some of these results are doubtful; see the notes after them.", "values": {"sites": {"Tb": {"Vzz_1e21_V_per_m2": null}, "Ni1": {"Vzz_1e21_V_per_m2": -0.75, "asymmetry": 0.0, "isotope": "61Ni", "quadrupole_coupling_size_MHz": 2.93, "highest_NQR_line_MHz": 1.46}, "Ni2": {"Vzz_1e21_V_per_m2": -0.73, "asymmetry": 0.0, "isotope": "61Ni", "quadrupole_coupling_size_MHz": 2.85, "highest_NQR_line_MHz": 1.43}, "Sb1": {"Vzz_1e21_V_per_m2": -17.0, "asymmetry": 0.0, "Vzz_axis": "along c", "isotope": "121Sb", "quadrupole_coupling_size_MHz": 223, "highest_NQR_line_MHz": 66.8}, "Sb2": {"Vzz_1e21_V_per_m2": -1.91, "asymmetry": 0.0, "Vzz_axis": "along c (towards a neighbouring Ni)", "isotope": "121Sb", "quadrupole_coupling_size_MHz": 25.0, "highest_NQR_line_MHz": 7.51}}}, "structure": {"origin_choice": 2, "cell": {"a": 4.4, "c": 9.896}, "sites": [["Tb", "2c", 0.25, 0.25, 0.2348], ["Ni", "2a", 0.75, 0.25, 0], ["Ni", "2c", 0.25, 0.25, 0.6255], ["Sb", "2b", 0.75, 0.25, 0.5], ["Sb", "2c", 0.25, 0.25, 0.8735]], "relaxed_in": "r²SCAN", "starting_structure": "a calculated one from the Materials Project"}, "ground_state": {"method": "r²SCAN", "program": "our DFT code", "energy_above_hull_meV_per_atom": 89, "magnetic_order_without_4f_moments": "none"}, "repeats": [{"of": "a calculation of field gradients", "report": ["Where the record gives no value, any figure that this repeat has for it isn't a value either.", "Electric field gradients at Sb, by VASP in r²SCAN, for the crystal at rest. Vzz is the tensor's principal value of largest size, in 10²¹ V/m², and η its asymmetry. C_Q is the size of eQVzz/h, for ¹²¹Sb, which has spin 5/2 and Q = −543 mb. Every atom is held where it was in our DFT code's calculation of the field gradients.", "Sb1: Vzz = −16.2 along c and η = 0, so ¹²¹Sb has C_Q = 213 MHz and its highest NQR line at 63.8 MHz.", "Sb2: Vzz = −2.10 along c (towards a neighbouring Ni) and η = 0, so ¹²¹Sb has C_Q = 27.6 MHz and its highest NQR line at 8.29 MHz.", "Of these sites Sb1 counts, since its gradient is the largest.", "Vzz at other sites: Tb +1.62, Ni1 −1.18, Ni2 −0.91. Vzz at Tb is unsure, since the 4f electrons are frozen as a round shell, which leaves out their own gradient.", "Spin–orbit coupling is left out, which can move the gradients at and beside Sb.", "In our tests in r²SCAN, gradients of over 10²¹ V/m² differed between the two codes by 2.5% in the median, and by 14% or more at one site in ten.", "The f projector that our DFT code uses for Tb was set by agreement with VASP, so the two codes aren't wholly independent here.", "The number of sites follows from the structure, which the repeat holds, so it isn't checked."]}], "notes_on_the_results": {"notes": ["In 10²¹ V/m², Vzz comes out as +1.86 (asymmetry 0.00) at Tb. That isn't given as a value, since the 4f electrons are frozen as a round shell, which leaves out their own gradient.", "By Löwdin's projections, Sb1's p orbital along the axis of Vzz holds 1.33 electrons, and the two across it 1.10 each on average; Sb2's p orbital along the axis of Vzz holds 1.27 electrons, and the two across it 1.28 each on average. These counts move charge from anions to cations, so they compare only between sites with like neighbours, and to about 0.03 electron. In our tests such counts followed large changes of a gradient, but not always those of about 10%.", "The gradient at Ni1 and Ni2 is less sure than the known error says. In our repeats of gradients over 0.3 × 10²¹ V/m² that passed our other checks, our DFT code's and VASP's sizes differed by over a quarter at 17 of 48 sites of Ni and 12 of 44 of Ir, against 4% of all others.", "At Ni1 and Ni2, a coarser mesh of k-points may change the gradient by up to a quarter, or by 0.04 × 10²¹ V/m² where it is small.", "The remaining notes are on the crystal's structure and ground state.", "Learned potentials relaxed some other structures of this formula and put them higher, and DFT didn't calculate them, so one may still be lower."]}, "run_times": {"this_property": ["Our DFT code, r²SCAN single point with electric field gradients (10 atoms, 2,028 k-points): 29 s on 16 vCPUs (AMD EPYC).", "Our DFT code, r²SCAN single point with electric field gradients (10 atoms, 968 k-points): 48 s on 4 vCPUs (AMD EPYC).", "Our DFT code, r²SCAN single point (10 atoms, 486 k-points): 36 s on 4 vCPUs (AMD EPYC).", "Together these used 13 vCPU-minutes."]}}